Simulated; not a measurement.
{"formula": "Nb3SBr7", "space_group": "P3m1", "property": "point defect", "of": {"defect": "O on Br's site", "site": ["Br", "3d", 0.8308, 0.1692, 0.7324]}, "method": {"name": "r²SCAN+rVV10 supercell at one k-point, searched from several starting structures in PBEsol, corrected for its size, and set against HSE06's band edges", "program": "VASP 6.6.1, with our DFT code for the band edges and the permittivity, and pydefect 0.10.1 for the correction", "known_error": "Twenty-four acceptors' levels were 0.26 eV from measured ones on average, and mostly too deep; formation energies were 0.5 eV off for Schottky and Frenkel pairs, nearly all in halides, and a like calculation of neutral oxygen vacancies was 0.8 eV off."}, "notes": ["Br₂ and O₂ are taken as no richer than at 1000 K and 1 bar, and all else is at 0 K.", "Only the nearest neighbours are listed, so longer bonds may be left out."], "caution": "The crystal's structure or ground state is in some doubt; see the notes after the results.", "values": {"host_band_gap_eV": 1.6, "stable_charges": [1, 0, -1], "transition_levels": [{"charges": "+1/0", "above_valence_band_eV": 0.38, "below_conduction_band_eV": 1.23}, {"charges": "0/-1", "above_valence_band_eV": 1.22, "below_conduction_band_eV": 0.39}], "formation_energy_with_fermi_level_at_valence_band_top_eV": {"+1": 0.44, "0": 0.81, "-1": 2.03}, "formation_energy_with_fermi_level_in_mid_gap_eV": 0.81, "growth_for_these_energies": {"favours_the_defect": "most", "chemical_potentials_from_elements_at_0_K_eV": {"O": -3.55, "Br": -1.08}, "in_equilibrium_with": ["Br₂ gas at 1000 K and 1 bar", "solid NbO₂ from the Materials Project", "solid Nb₂S₃ from our own calculations"]}, "unpaired_electrons": {"+1": 0, "0": 1, "-1": 0}, "capture_of_a_carrier": {"charge_before": -1, "captures": "hole", "zero_phonon_line_eV": 1.22, "relaxation_energy_eV": 0.29, "mean_phonon_energy_meV": 42, "huang_rhys_factor": 7.0, "classical_barrier_to_nonradiative_capture_eV": 0.72, "emission_peak_if_radiative_eV": 0.92, "emission_width_at_300_K_eV": 0.32}}, "structure": {"cell": {"a": 7.114, "c": 6.32}, "sites": [["Nb", "3d", 0.1347, 0.8653, 0], ["S", "1a", 0, 0, 0.2729], ["Br", "1b", "1/3", "2/3", 0.7775], ["Br", "3d", 0.5017, 0.4983, 0.2283], ["Br", "3d", 0.8308, 0.1692, 0.7324]], "relaxed_in": "r²SCAN+rVV10", "starting_structure": "a calculated one from the Materials Project"}, "ground_state": {"method": "r²SCAN+rVV10", "program": "our DFT code", "energy_above_hull_meV_per_atom": 0, "magnetic_order": "none"}, "notes_on_the_results": {"notes": ["Charges from +1 to −1 were calculated, in a supercell of 55 atoms whose images lie 9.5 Å apart. There, at one mean-value k-point, away from Γ, VASP relaxed ten defect structures with PBEsol, and then, with r²SCAN+rVV10, the best at each charge that the defect held. A relaxation stops, often at its first step in the second functional, once it is predicted to gain under 4 meV more in the first or 8 meV in the second, and that gain is counted. One that runs out of steps may have up to 50 meV left. The size correction (after Kumagai and Oba) uses a static permittivity of 5.2 to 9.4 by axis. Of three sites it is on the one that is lowest at a charge of −1, by 0.67 and 1.35 eV in PBEsol. Its other charges were started only there, and on another site its levels may differ.", "Aligned by the mean electrostatic potential, HSE06's valence-band top lies 0.35 eV below r²SCAN+rVV10's, and its conduction-band bottom 0.31 eV above r²SCAN+rVV10's, whose gap is 0.94 eV with the supercell's settings. Unless it is said below, a deep level stays put while those edges move, so its depth changes by that edge's shift.", "At a charge of −1, it has 2 Nb at 1.97 Å, where Br had 2 Nb at 2.55 Å, and lies 0.7 Å off the site. At a charge of 0, with one unpaired electron and 88% of the atoms' spin on three Nb, it has 2 Nb at 1.96 Å, where Br had 2 Nb at 2.55 Å, and lies 0.9 Å off the site. At a charge of +1, it has 2 Nb at 1.93 Å, where Br had 2 Nb at 2.55 Å, and lies 1.0 Å off the site.", "At a charge of −1 the defect can capture a hole from the valence-band top, which frees 1.22 eV. The atoms then move, by 1.6 amu^½ Å in mass-weighted distance, and give 0.29 eV to phonons, so the emission peaks at 0.92 eV. Of that relaxation, 0.05 eV is the correction for the cell's size, mostly for the ions' polarisation beyond it. The motion and its forces are only those within the cell. By the forces that set off that motion, the phonons' mean energy is 42 meV, and so the Huang–Rhys factor is 7.0. That makes the band 0.26 eV wide at half its height in the cold, and 0.32 eV at 300 K. The two states' parabolas cross 0.72 eV up, which is the classical barrier to capture without light. Any error in HSE06's gap passes into these energies. Stiff modes rule the phonons' mean energy, so the Huang–Rhys factor is a lower bound. In our tests in GaN, this method's emission peaks were 0.15 to 0.9 eV too low.", "The remaining notes are on the crystal's structure and ground state.", "At its size, the gap in r²SCAN+rVV10 is typically 20 to 40% too narrow, by our tests, and can be under half the real one."]}, "run_times": {"this_property": ["Our DFT code, r²SCAN single point, 2 runs (11 atoms): 9 s (48 k-points) and 15 s (162 k-points) on 4 vCPUs (AMD EPYC).", "Our DFT code, r²SCAN single point with band energies (11 atoms, 5×5×5 k-mesh, bands at 75 k-points): 10 s on 16 vCPUs (AMD EPYC).", "Our DFT code, r²SCAN single point with band energies (11 atoms, 5×5×5 k-mesh, bands at 29 k-points): 16 s on 4 vCPUs (AMD EPYC).", "Our DFT code, HSE06 single point with band energies (11 atoms, 80 k-points, bands at 1 k-point): 41 s on 16 vCPUs (AMD EPYC).", "Our DFT code, r²SCAN single point with band energies (11 atoms, 80 k-points, bands at 4 k-points): 9 s on 4 vCPUs (AMD EPYC).", "Our DFT code, r²SCAN DFPT Γ-point phonons, permittivity and Born charges with their ground state (11 atoms, 5×5×5 k-mesh, further k-points of its own for the field's response): 40 s on 16 vCPUs (AMD EPYC).", "pydefect, finite-size charge corrections, 11 runs: 2 to 3 s each on 4 vCPUs, summing to 26 s.", "Its runs, timed or not, include those on the perfect crystal, and any on an element, but not those behind its hull of competing phases."]}}